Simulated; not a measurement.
{"material": "amorphous Zn₇₂Al₂₈ oxide", "family": "amorphous oxide semiconductors", "design": {"base": "Zn", "second": "Al", "second_percent": 28, "third": null, "third_percent": 0, "fourth": null, "fourth_percent": 0}, "nominal_atomic_percent": {"Al": 13.08, "O": 53.27, "Zn": 33.64}, "method": "One cell of this glass, which learned potentials quenched from the melt and DFT then relaxed. One cell's values scatter about the glass's. Springs kept the hot anions from pairing. So fast a quench leaves more disorder than a real glass has, and the composition may really crystallise or unmix. VASP then calculated the cells in r²SCAN+rVV10 at one k-point, without spin. A cell counts as relaxed if no force is over 0.15 eV/Å. A learned potential proposes how the ions follow a strain or a field, and directions in which it slides are pinned. That can leave one cell's modulus a fifth too high. The moduli are Voigt's averages, an upper bound. Neighbours are counted within 1.32 times the cation's usual distance to its three nearest anions, and their means are over the cations. The mean bond length averages each kind of bond's median. The formation energy is from the elements' crystals and molecules, whose runs had their own cutoff and k-meshes, with no correction. The electrons' responses are plain r²SCAN's. ε∞ is from our DFT code, by perturbation theory on a 3×3×3 mesh, with the cells as VASP had relaxed them. The ions' part of κ is VASP's, with Born charges from a finite field at one k-point. The spectrum is VASP's, of independent electrons on a 3×3×3 mesh, with the empty bands raised by HSE06's shift. Tauc's line is fitted where α is 30,000 to 200,000 per cm, and no gap is given where it ends well below the cells' lowest transitions. The index is at 633 nm, from our DFT code's ε∞, with that spectrum's dispersion.", "check_against_measurements": {"summary": "Against measurements on dense films and bulk glasses of oxides and oxynitrides, this method's mean error, and its root-mean-square error in a change, were: density 1% low and 5% (45 cases); Young's modulus 18% low and 21% (29 cases); index 1% high and 3% (34 cases); dielectric constant κ 3% low and 37% (76 cases); Tauc gap 13% low and 23% (31 cases, and 1 with no value). Over amorphous materials of all sorts, they were 1% high and 2% for 50 bond lengths, and 1% high and 13% for 53 coordination numbers. No formation energy or thermal conductivity was compared. Those cases had ε∞ from VASP's finite field at one k-point, so the index and κ with our DFT code's ε∞ haven't been compared with measurements.", "properties": {"density": {"bar": "met", "least_change_taken_as_resolved": "12%"}, "Young's modulus": {"bar": "missed, with an error in a change of 21% (23% among films), against a bar of 11% and 64% for predicting no change", "least_change_taken_as_resolved": "26%"}, "refractive index": {"bar": "missed, with an error in a change of 4.1% among films, against a bar of 3.5% and 19% for predicting no change", "least_change_taken_as_resolved": "7%"}, "dielectric constant κ": {"bar": "missed, with an error in a change of 37% (45% among films), against a bar of 15% and 90% for predicting no change", "least_change_taken_as_resolved": "57%"}, "mean bond length": {"bar": "missed, with an error in a change of 2.7% among films, against a bar of 2% and 22% for predicting no change", "least_change_taken_as_resolved": "4%"}, "mean coordination number": {"bar": "missed, with an error in a change of 13% (15% among films), against a bar of 10% and 69% for predicting no change", "least_change_taken_as_resolved": "17%"}}}, "atoms_in_the_cell": {"Al": 12, "O": 51, "Zn": 33}, "density_g_per_cm3": 4.58, "youngs_modulus_gpa": 90.253, "mean_coordination": 4.067, "mean_bond_length_angstrom": 1.915, "formation_energy_ev_per_atom": -2.048, "static_dielectric_constant": 10.047, "refractive_index": 1.89, "bulk_modulus_gpa": 87.758, "shear_modulus_gpa": 33.966, "electronic_dielectric_constant": 3.447, "hse06_gap_between_levels_at_gamma_ev": 3.089, "failures": [], "structure_from_the_learned_potential": {"cubic_cell_side_angstrom": 10.667, "positions_angstrom": {"Al": [[1.33, 8.494, 7.157], [6.94, 3.453, 8.318], [9.859, 3.341, 8.176], [8.095, 4.817, 5.919], [4.886, 2.401, 6.085], [3.665, 9.6, 2.439], [10.006, 7.381, 4.884], [8.745, 3.788, 2.755], [8.732, 0.621, 3.286], [4.386, 7.802, 6.365], [2.451, 1.445, 1.11], [1.844, 2.552, 6.781]], "O": [[7.875, 4.004, 4.289], [3.548, 2.715, 7.208], [0.676, 7.127, 3.736], [0.175, 8.926, 1.6], [9.077, 10.136, 9.915], [3.149, 10.452, 0.969], [1.714, 3.937, 5.67], [5.124, 7.328, 7.9], [7.474, 0.732, 4.502], [2.711, 7.669, 10.034], [3.502, 6.511, 5.537], [1.079, 6.812, 7.621], [4.469, 0.767, 5.564], [5.096, 10.509, 2.88], [2.979, 5.156, 8.642], [5.568, 8.546, 5.305], [5.109, 5.697, 0.279], [5.919, 6.199, 2.926], [8.397, 10.262, 1.891], [9.336, 3.356, 6.434], [4.707, 3.28, 4.549], [3.347, 0.381, 8.875], [8.622, 7.852, 3.922], [10.242, 4.88, 8.98], [0.637, 6.083, 0.587], [8.531, 7.73, 7.845], [6.564, 0.498, 10.309], [2.762, 1.972, 2.834], [5.982, 2.828, 1.911], [1.622, 0.966, 6.063], [3.311, 7.878, 2.169], [3.011, 8.845, 6.811], [7.805, 7.702, 0.672], [3.496, 2.504, 0.125], [0.119, 8.695, 5.847], [10.278, 0.226, 4.008], [0.773, 9.693, 8.329], [8.315, 4.784, 1.341], [8.987, 0.412, 7.183], [6.462, 2.581, 6.832], [5.59, 3.171, 9.37], [0.753, 2.481, 8.162], [8.419, 2.717, 9.006], [6.718, 5.923, 5.621], [7.638, 4.936, 7.735], [0.889, 1.202, 0.331], [10.418, 4.166, 3.19], [9.614, 5.877, 5.768], [2.734, 5.277, 2.85], [2.513, 9.681, 3.781], [8.719, 2.098, 2.284]], "Zn": [[8.168, 0.845, 8.986], [7.437, 9.467, 0.187], [10.178, 10.587, 0.782], [7.225, 1.545, 1.174], [6.897, 6.815, 7.475], [3.602, 3.426, 9.033], [4.878, 1.772, 3.016], [2.442, 5.537, 6.783], [3.366, 0.044, 6.975], [0.828, 5.525, 2.439], [2.994, 9.477, 9.853], [5.998, 4.676, 4.112], [0.661, 9.348, 3.443], [4.218, 6.176, 1.955], [5.154, 3.792, 0.546], [1.139, 0.767, 9.112], [10.556, 4.201, 5.066], [1.441, 6.023, 9.465], [5.904, 10.289, 4.665], [9.605, 5.236, 0.096], [8.07, 1.721, 6.02], [9.45, 9.315, 8.198], [4.823, 1.196, 9.905], [2.558, 0.787, 4.391], [2.629, 7.108, 3.959], [2.863, 3.742, 3.919], [8.982, 8.282, 2.087], [6.778, 7.382, 4.319], [1.611, 7.813, 0.998], [4.264, 6.546, 9.402], [6.897, 6.144, 1.216], [10.442, 0.066, 5.93], [9.793, 6.356, 7.764]]}}, "structure_relaxed_by_dft": {"cubic_cell_side_angstrom": 10.613, "positions_angstrom": {"Al": [[1.344, 8.449, 7.154], [6.897, 3.425, 8.291], [9.79, 3.384, 8.195], [8.048, 4.779, 5.892], [4.86, 2.41, 6.044], [3.659, 9.562, 2.412], [9.948, 7.367, 4.882], [8.699, 3.707, 2.697], [8.677, 0.558, 3.256], [4.375, 7.763, 6.329], [2.419, 1.464, 1.123], [1.813, 2.565, 6.749]], "O": [[7.846, 3.957, 4.258], [3.521, 2.715, 7.156], [0.667, 7.129, 3.727], [0.189, 8.935, 1.564], [9.086, 10.103, 9.867], [3.086, 10.409, 0.962], [1.697, 3.934, 5.631], [5.097, 7.31, 7.873], [7.45, 0.727, 4.484], [2.698, 7.623, 9.961], [3.513, 6.46, 5.503], [1.087, 6.767, 7.58], [4.441, 0.779, 5.521], [5.101, 10.462, 2.824], [2.94, 5.096, 8.624], [5.551, 8.517, 5.284], [5.099, 5.647, 0.26], [5.86, 6.201, 2.909], [8.278, 10.124, 1.876], [9.289, 3.362, 6.431], [4.678, 3.277, 4.507], [3.311, 0.422, 8.835], [8.581, 7.837, 3.898], [10.134, 4.93, 8.996], [0.576, 6.149, 0.603], [8.475, 7.716, 7.849], [6.52, 0.35, 10.218], [2.739, 1.969, 2.841], [6.001, 2.746, 1.883], [1.592, 0.973, 6.05], [3.31, 7.849, 2.143], [3.004, 8.807, 6.761], [8.017, 7.448, 0.543], [3.484, 2.507, 0.166], [0.092, 8.658, 5.888], [10.233, 0.188, 3.958], [0.846, 9.634, 8.367], [8.257, 4.736, 1.335], [8.96, 0.413, 7.155], [6.434, 2.58, 6.785], [5.554, 3.091, 9.328], [0.748, 2.538, 8.145], [8.366, 2.691, 8.978], [6.676, 5.888, 5.593], [7.586, 4.914, 7.712], [0.86, 1.274, 0.337], [10.371, 4.093, 3.156], [9.546, 5.86, 5.731], [2.691, 5.261, 2.813], [2.536, 9.624, 3.779], [8.704, 2.009, 2.233]], "Zn": [[8.089, 0.822, 8.944], [7.523, 9.267, 0.112], [10.129, 10.612, 0.805], [7.168, 1.38, 1.172], [6.861, 6.78, 7.457], [3.563, 3.365, 9.013], [4.849, 1.782, 3.015], [2.447, 5.499, 6.757], [3.361, 0.058, 6.954], [0.78, 5.486, 2.402], [2.889, 9.443, 9.76], [5.97, 4.668, 4.088], [0.697, 9.276, 3.412], [4.165, 6.137, 1.898], [5.164, 3.744, 0.551], [1.112, 0.822, 9.073], [10.488, 4.177, 5.026], [1.383, 5.926, 9.442], [5.878, 10.246, 4.627], [9.364, 5.64, 0.089], [8.058, 1.735, 5.983], [9.457, 9.277, 8.148], [4.804, 1.151, 9.884], [2.553, 0.785, 4.391], [2.633, 7.074, 3.933], [2.823, 3.735, 3.894], [9.02, 8.192, 2.068], [6.748, 7.356, 4.295], [1.618, 7.811, 0.972], [4.219, 6.496, 9.345], [6.844, 6.07, 1.239], [10.384, 0.07, 5.879], [9.75, 6.346, 7.707]]}}, "run_times": ["melt and quench on the learned potential PET-MAD-S 1.6, 6 runs (96 to 105 atoms): 1,821 to 3,341 s each on 16 vCPUs (AMD EPYC, Intel Xeon).", "r²SCAN response to a field in our DFT code, 4 runs (96 to 105 atoms): 25 to 30 s each on one H100."]}